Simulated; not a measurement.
{"formula": "Ac2GeI2", "space_group": "P-3m1", "property": "refractive index and optical absorption", "method": {"name": "r²SCAN+rVV10 by independent particles, moved to HSE06's gap, without excitons, local fields, phonons or spin–orbit coupling", "program": "dft", "known_error": "In our tests on 54 crystals with direct gaps over 1.2 eV, it missed the refractive index measured below the gap by 3% on average, while Abbe numbers were about a quarter too high, and absorption near the edge was often only half the measured."}, "notes": ["Local fields would lower the index and the absorption most for light polarised perpendicular to its layers. In our tests on four layered semiconductors, that index less the one within the layers was 0.2 to 0.6 too high, so a large birefringence may be half the real one, and a small one many times too small or of the wrong sign. If p, d or f levels of I form a band edge, spin–orbit coupling mixes them, which can brighten a weak or forbidden transition, though not one that parity forbids, and can shrink the spread between polarisations."], "caution": "Some of these results are doubtful; see the notes after them.", "structure": {"cell": {"a": 4.654, "c": 11.023}, "sites": [["Ac", "2d", "1/3", "2/3", 0.1568], ["Ge", "1a", 0, 0, 0], ["I", "2d", "1/3", "2/3", 0.6514]], "relaxed_in": "r²SCAN+rVV10", "starting_structure": "a guess, made by putting other elements into another crystal's structure, and relaxing or resizing it with learned potentials"}, "values": {"refractive_index_at_long_wavelengths": 3.07, "electronic_permittivity": 9.43, "refractive_index_at_589_nm": 2.46, "refractive_index_at_589_nm_by_polarisation": {"across c": 2.16, "along c": 3.03}, "birefringence_at_long_wavelengths": 0.553, "birefringence_at_589_nm": 0.872, "abbe_number": null, "onset_of_direct_absorption_at_1_per_μm_eV": 0.84, "onset_above_band_gap_eV": 0.03, "onset_of_direct_absorption_at_10_per_μm_eV": 0.94, "direct_absorption_at_589_nm_per_μm": 20, "efficiency_of_an_ideal_solar_cell_0.5_μm_thick_by_direct_absorption_percent": 25.7}, "ground_state": {"method": "r²SCAN+rVV10", "program": "dft", "energy_above_hull_meV_per_atom": 0, "magnetic_order": "none"}, "notes_on_the_results": {"notes": ["Every transition is moved up by 0.20 eV, which makes the least direct gap 0.84 eV, as in HSE06. The band gap in HSE06 is 0.82 eV, and without phonons nothing is absorbed between the two.", "The transition across r²SCAN+rVV10's least direct gap, at M, is weak: its Kane energy 2|p|²/m is 0.81 eV, as a mean over polarisations (1.2 across c and 0.00 along c). No transition at that point up to 3.0 eV higher has a mean Kane energy of 1 eV. But absorption is strong just above that gap, so the transition across the least direct gap doesn't describe the edge.", "Some polarisation reaches 1 per μm at 0.84 eV, and at 1.03 eV all of them do, a spread of 0.19 eV. By axis, it is first reached at 0.84 eV across c and 1.03 eV along c.", "Up to 8 eV, the mean ε₂, smoothed by 0.1 eV, has 5 peaks, of which the lowest in energy and the most prominent are 8.1 at 1.1 eV, 9.4 at 4.8 eV, 6.6 at 6.1 eV and 5.5 at 7.7 eV.", "Light of 589 nm lies above the direct gap, so the index there is the real part of a complex one, which we haven't tested and which can change fast with the wavelength. The mean index doesn't rise from 656 nm to 486, where it is 2.67 and 2.11, so it has no Abbe number.", "Sunlight (AM1.5G) offers 53.3 mA/cm² above the band gap of 0.82 eV, of which a film 500 nm thick on a mirror, with no reflection at its front, absorbs 52.4. With only the radiative loss of a perfect absorber with that gap, a film's efficiency would be 25.7%.", "Spin–orbit coupling, which is left out, narrows the least direct gap by 0.08 eV, and may move the onsets by as much.", "The onsets share the error of HSE06's gap. In our tests on 27 semiconductors to which it gave under 1 eV, HSE06 missed the measured gap by 0.2 eV on average.", "The remaining notes are on the crystal's structure and ground state.", "At its size, the gap in r²SCAN+rVV10 is typically 20 to 40% too narrow, by our tests, and can be under half the real one."]}, "run_times": {"this_property": ["HSE06 single point (5 atoms, 72 k-points): 17 s on 16 vCPUs (Intel Xeon).", "r²SCAN+rVV10 single point with independent-particle optics, 2 runs (5 atoms, 243 k-points): 65 s (1 k-point for the optics, 34 empty bands) and 9.8 min (59 empty bands, k·p interpolation between the k-points) on 4 vCPUs (Intel Xeon).", "Together these used 48 vCPU-minutes."]}}